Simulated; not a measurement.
{"material": "amorphous SiO₂/largely crystalline HfO₂ with an oxide layer of 75% Mg and 25% B", "family": "dipole layers between amorphous silica and largely crystalline hafnia", "design": {"dopant": "Mg", "codopant": "B", "share": 25}, "added_cations_1e14_per_cm2": {"B": 1.81, "Mg": 5.44}, "method": "Learned potentials made this structure. NEP89 quenched the two films, and PET-MAD relaxed them, and then, with every mass set to 25 u, melted the middle of the stack at 5000 K, held it at 3200 K for 4.5 ps, cooled it to 1400 K in 9 ps and then to 100 K, and relaxed it. r²SCAN at 500 eV (PAW, Γ point, dipole correction) then relaxed it for up to 12 steps, towards 0.12 eV/Å. Atoms tagged 0 stayed where the potentials put them, and those tagged 2 moved as one body. The undoped stacks' and crystalline oxides' values were calculated beforehand in the DFT code, with the same PAW files. A threshold shift is the vacuum step of a blank, which is the same stack with a layer of HfO₂, less this stack's.", "check_against_measurements": "This method missed its check: for six elements, differences between mean shifts were 0.32 V off, where 0.25 was allowed and predicting no change gives 0.44. That supports a large change's direction, and not its size. The other quantities are unchecked.", "limits": "There is no silicon channel, gate metal or fixed charge, and the layer was put at the interface by hand. The potentials have no explicit long-range electrostatics. PET-MAD's energies favour large dipoles more than r²SCAN's do, so it probably exaggerates differences between layers. The slab's free faces can set its gap. The melt's height is fixed by an assumed volume for each oxide, which the added thickness mostly repeats.", "note": "This is one small glass. Its step scatters from glass to glass by 0.6 to 1.2 V, depending on the layer, so only the mean of many is a prediction. A state's shares are as the DFT code divides it among the atoms, and another division would give other shares.", "zero_of_the_shifts": "The blank only adds HfO₂ to HfO₂, which should shift nothing, yet its vacuum step lies 0.26 ± 0.05 V from that of the stack with no layer, for an unknown cause. So the zero of these shifts is unsure by about that much, and those from the blank were mostly more negative than the measured ones. This layer's mean shift is negative from the blank and positive from the stack with no layer, so the calculation doesn't show which way it moves a threshold.", "threshold_shift_of_all_cells_V": {"mean": -0.248, "standard_error": 0.075, "cells": 127, "mean_from_the_stack_with_no_layer": 0.017}, "r2SCAN": {"vacuum_step_hafnia_less_silica_eV": -0.173, "slab_gap_eV": 3.77, "highest_filled_state_shares": {"Si": 0.0, "O": 0.95, "Hf": 0.05, "B": 0.0, "Mg": 0.0}, "lowest_empty_state_shares": {"Si": 0.18, "O": 0.68, "Hf": 0.03, "B": 0.01, "Mg": 0.11}, "threshold_shift_V": -1.759, "largest_force_left_eV_per_angstrom": 0.096, "dopants": {"B": {"effective_coordination_number": 2.87, "oxygen_bond_angstrom": 1.368, "share_of_its_oxygens_on_Si": 0.17, "share_of_its_oxygens_on_Hf": 0.5}, "Mg": {"effective_coordination_number": 3.64, "oxygen_bond_angstrom": 1.964, "share_of_its_oxygens_on_Si": 0.64, "share_of_its_oxygens_on_Hf": 0.5}}, "Si_O_Si_bridges": 40, "oxygens_on_one_Si": 16, "O_O_bonds": 0}, "structure_from_the_learned_potentials": {"cell_angstrom": [10.5, 10.5, 28.0], "elements": "Si O O O O Si Si O O O Si O Si O O Si Si O Si Si O O O O O O O Si O O Si O O O O O O O Si O Si Si O O Si O Si O O O O Si O O O O Si O O O Si O O Si O O Si O O Si Si Si O Hf Hf O O O O O O O O Hf O Hf O O O O O Hf O Hf O Hf O O O O O Hf Hf O O Hf Hf O O O O O Hf Hf O O O O Hf Hf O O O O Hf Hf O O O O Hf Hf O O Hf Hf O Hf Hf O O O Hf O O B O O Mg Mg Mg O Mg O B Mg Mg O O O O", "tags": "00000101101101110010101010110010110000110110010101101101111000011010010022122212111111222121212112212111221211122211112212211211122222211221221111111111111111111", "positions_angstrom": [[2.89, 8.423, 5.722], [7.888, 6.806, 6.071], [8.286, 2.009, 7.049], [9.665, 8.575, 5.574], [4.387, 8.602, 5.147], [0.292, 2.532, 16.437], [6.776, 9.222, 8.604], [4.172, 3.482, 9.604], [9.506, 7.265, 13.726], [8.072, 8.752, 7.74], [5.16, 6.804, 13.479], [9.501, 6.078, 11.009], [1.938, 3.24, 6.789], [7.159, 0.034, 9.442], [5.447, 7.358, 11.959], [8.516, 5.323, 9.892], [1.843, 8.073, 8.264], [3.144, 2.26, 6.31], [5.753, 6.839, 10.404], [1.388, 6.0, 6.264], [5.98, 2.042, 10.516], [4.971, 0.527, 5.557], [6.544, 6.825, 14.283], [1.742, 9.541, 5.365], [8.661, 3.745, 10.243], [8.966, 5.626, 8.259], [7.023, 5.807, 10.279], [8.946, 2.715, 11.504], [0.643, 9.047, 7.722], [0.4, 2.81, 6.485], [0.555, 1.196, 10.019], [2.182, 4.626, 6.026], [2.654, 9.434, 11.962], [1.756, 1.874, 16.293], [7.006, 9.18, 5.312], [5.868, 2.868, 6.002], [1.496, 6.551, 7.796], [10.315, 5.756, 5.967], [1.409, 8.926, 11.072], [6.291, 8.151, 9.657], [8.16, 8.385, 6.146], [6.796, 0.685, 10.91], [8.194, 1.276, 11.475], [10.125, 0.452, 6.095], [8.85, 5.644, 6.635], [2.148, 1.628, 10.05], [0.329, 9.528, 6.184], [2.032, 7.963, 9.849], [4.987, 1.571, 8.061], [10.466, 2.185, 11.141], [0.506, 7.911, 11.891], [9.874, 1.693, 7.066], [0.557, 10.114, 10.417], [6.039, 10.273, 11.924], [2.157, 7.042, 5.287], [3.301, 0.219, 13.751], [3.445, 7.485, 15.628], [0.666, 5.486, 13.154], [4.424, 6.301, 9.765], [5.635, 9.435, 7.477], [4.702, 1.822, 6.468], [6.578, 3.609, 8.363], [3.113, 8.473, 7.339], [10.201, 6.572, 12.401], [1.974, 6.904, 15.21], [1.97, 3.516, 8.374], [2.616, 3.159, 9.828], [10.328, 1.296, 8.551], [8.047, 4.34, 6.171], [5.488, 2.678, 9.152], [7.188, 3.207, 6.893], [5.518, 9.542, 5.864], [3.499, 2.068, 21.025], [10.498, 0.597, 22.418], [7.907, 7.303, 15.619], [6.994, 2.067, 21.03], [5.244, 4.555, 22.795], [5.25, 6.996, 22.846], [5.201, 8.648, 19.208], [5.25, 9.804, 22.791], [0.418, 4.245, 16.568], [7.357, 0.667, 18.462], [8.877, 8.573, 19.151], [3.4, 9.518, 18.569], [8.752, 5.31, 15.239], [0.004, 4.21, 18.731], [10.496, 4.595, 20.838], [10.493, 7.319, 21.033], [0.004, 9.846, 20.834], [9.268, 5.85, 18.731], [1.751, 9.802, 22.789], [3.466, 5.138, 18.8], [3.496, 4.596, 20.84], [3.228, 2.159, 17.958], [10.497, 2.07, 21.032], [4.364, 4.291, 15.308], [1.438, 5.917, 18.623], [3.497, 7.316, 21.035], [8.745, 4.555, 22.794], [5.314, 5.697, 18.914], [7.001, 7.315, 21.027], [0.274, 5.883, 15.275], [8.038, 3.497, 14.832], [3.27, 4.151, 17.151], [1.751, 1.743, 22.842], [3.5, 0.597, 22.416], [7.214, 5.062, 18.577], [8.743, 6.999, 22.853], [8.317, 9.449, 14.828], [4.234, 5.496, 13.411], [8.674, 3.534, 19.318], [3.503, 9.841, 20.835], [6.997, 5.849, 22.422], [8.745, 3.185, 21.32], [7.278, 6.648, 17.319], [2.122, 0.606, 18.719], [4.347, 6.229, 16.062], [8.682, 3.411, 12.918], [6.996, 0.599, 22.421], [8.746, 8.435, 21.318], [7.128, 3.648, 17.11], [1.744, 4.551, 22.794], [8.751, 9.808, 22.786], [4.912, 3.005, 18.981], [6.196, 1.864, 17.392], [1.746, 8.432, 21.318], [6.988, 9.15, 16.597], [1.914, 3.377, 19.236], [4.587, 0.549, 17.999], [5.245, 1.748, 22.848], [5.246, 3.187, 21.32], [5.25, 8.433, 21.319], [1.741, 6.994, 22.848], [6.997, 9.845, 20.837], [10.492, 5.847, 22.423], [7.032, 9.29, 18.641], [1.627, 8.51, 19.187], [1.748, 3.185, 21.318], [3.494, 5.847, 22.425], [10.035, 7.368, 16.486], [8.745, 1.748, 22.847], [6.998, 4.593, 20.839], [0.018, 7.394, 18.491], [0.935, 10.234, 13.467], [2.899, 3.488, 14.23], [7.474, 10.124, 15.686], [9.64, 2.3, 15.368], [10.346, 2.191, 17.968], [3.06, 1.695, 14.9], [9.866, 9.259, 13.766], [2.49, 4.655, 12.795], [7.094, 0.922, 15.733], [4.593, 9.524, 12.796], [2.16, 4.342, 10.84], [2.216, 10.19, 13.16], [0.284, 0.773, 19.279], [2.67, 5.835, 9.671], [4.494, 2.265, 16.187], [4.22, 8.028, 14.177], [6.131, 3.75, 14.591], [3.318, 8.63, 16.752]]}, "structure_after_r2SCAN": {"cell_angstrom": [10.5, 10.5, 28.0], "elements": "Si O O O O Si Si O O O Si O Si O O Si Si O Si Si O O O O O O O Si O O Si O O O O O O O Si O Si Si O O Si O Si O O O O Si O O O O Si O O O Si O O Si O O Si O O Si Si Si O Hf Hf O O O O O O O O Hf O Hf O O O O O Hf O Hf O Hf O O O O O Hf Hf O O Hf Hf O O O O O Hf Hf O O O O Hf Hf O O O O Hf Hf O O O O Hf Hf O O Hf Hf O Hf Hf O O O Hf O O B O O Mg Mg Mg O Mg O B Mg Mg O O O O", "tags": "00000101101101110010101010110010110000110110010101101101111000011010010022122212111111222121212112212111221211122211112212211211122222211221221111111111111111111", "positions_angstrom": [[2.89, 8.423, 5.722], [7.888, 6.806, 6.071], [8.286, 2.009, 7.049], [9.665, 8.575, 5.574], [4.387, 8.602, 5.147], [0.308, 2.195, 16.062], [6.776, 9.222, 8.604], [4.19, 3.473, 9.598], [9.476, 7.06, 13.634], [8.072, 8.752, 7.74], [5.195, 6.576, 13.288], [9.446, 6.063, 10.894], [1.938, 3.24, 6.789], [7.168, 0.041, 9.411], [5.388, 7.265, 11.8], [8.474, 5.263, 9.829], [1.843, 8.073, 8.264], [3.144, 2.26, 6.31], [5.725, 6.772, 10.249], [1.388, 6.0, 6.264], [5.99, 2.016, 10.519], [4.971, 0.527, 5.557], [6.61, 6.602, 14.023], [1.742, 9.541, 5.365], [8.69, 3.688, 10.141], [8.966, 5.626, 8.259], [6.961, 5.702, 10.184], [8.999, 2.708, 11.438], [0.643, 9.047, 7.722], [0.4, 2.81, 6.485], [0.591, 1.17, 9.996], [2.182, 4.626, 6.026], [2.741, 9.2, 11.836], [1.781, 1.548, 15.946], [7.006, 9.18, 5.312], [5.868, 2.868, 6.002], [1.496, 6.551, 7.796], [10.315, 5.756, 5.967], [1.378, 8.859, 11.056], [6.337, 8.108, 9.621], [8.16, 8.385, 6.146], [6.842, 0.673, 10.895], [8.24, 1.276, 11.43], [10.125, 0.452, 6.095], [8.85, 5.644, 6.635], [2.19, 1.589, 10.0], [0.329, 9.528, 6.184], [1.961, 7.878, 9.836], [4.987, 1.571, 8.061], [10.522, 2.172, 11.11], [0.395, 7.897, 11.867], [9.874, 1.693, 7.066], [0.599, 10.09, 10.393], [6.131, 10.194, 11.875], [2.157, 7.042, 5.287], [3.508, -0.07, 13.604], [3.471, 7.151, 15.396], [0.65, 5.362, 12.946], [4.41, 6.318, 9.519], [5.635, 9.435, 7.477], [4.702, 1.822, 6.468], [6.578, 3.609, 8.363], [3.113, 8.473, 7.339], [10.16, 6.462, 12.282], [2.03, 6.518, 14.951], [1.97, 3.516, 8.374], [2.636, 3.131, 9.809], [10.328, 1.296, 8.551], [8.047, 4.34, 6.171], [5.506, 2.662, 9.16], [7.188, 3.207, 6.893], [5.518, 9.542, 5.864], [3.514, 1.708, 20.659], [10.513, 0.238, 22.052], [7.94, 7.151, 15.376], [7.009, 1.708, 20.664], [5.258, 4.195, 22.429], [5.264, 6.636, 22.48], [5.192, 8.3, 18.848], [5.265, 9.445, 22.426], [0.44, 3.9, 16.213], [7.336, 0.197, 18.074], [8.924, 8.238, 18.821], [3.405, 9.221, 18.266], [8.72, 5.097, 15.16], [0.021, 3.857, 18.372], [10.51, 4.236, 20.472], [10.508, 6.959, 20.667], [0.018, 9.487, 20.468], [9.3, 5.501, 18.336], [1.766, 9.442, 22.423], [3.502, 4.818, 18.459], [3.511, 4.236, 20.474], [3.203, 1.835, 17.618], [10.511, 1.71, 20.666], [4.443, 3.987, 15.038], [1.45, 5.569, 18.266], [3.511, 6.957, 20.67], [8.759, 4.195, 22.428], [5.356, 5.37, 18.567], [7.016, 6.955, 20.661], [0.251, 5.615, 15.068], [8.021, 3.266, 14.713], [3.278, 3.832, 16.82], [1.765, 1.384, 22.476], [3.514, 0.238, 22.051], [7.258, 4.796, 18.271], [8.757, 6.64, 22.487], [8.456, 9.289, 14.631], [4.307, 5.261, 13.158], [8.674, 3.189, 18.942], [3.517, 9.482, 20.469], [7.012, 5.489, 22.056], [8.76, 2.825, 20.954], [7.31, 6.637, 17.185], [2.094, 0.282, 18.382], [4.415, 5.922, 15.825], [8.757, 3.478, 12.8], [7.01, 0.24, 22.055], [8.761, 8.075, 20.952], [7.088, 3.4, 16.789], [1.759, 4.192, 22.428], [8.765, 9.448, 22.42], [4.923, 2.685, 18.652], [6.193, 1.526, 17.169], [1.761, 8.073, 20.952], [6.883, 8.927, 16.161], [1.925, 3.034, 18.875], [4.565, 0.257, 17.671], [5.259, 1.388, 22.482], [5.26, 2.827, 20.954], [5.264, 8.073, 20.953], [1.755, 6.634, 22.482], [7.012, 9.485, 20.471], [10.507, 5.488, 22.058], [7.035, 8.779, 18.221], [1.665, 8.168, 18.85], [1.762, 2.826, 20.952], [3.508, 5.487, 22.059], [10.096, 7.166, 16.215], [8.759, 1.388, 22.481], [7.012, 4.233, 20.473], [0.054, 7.075, 18.206], [1.117, 10.049, 13.36], [2.955, 3.247, 13.952], [7.501, 9.946, 15.38], [9.657, 1.987, 14.989], [10.348, 1.849, 17.588], [3.124, 1.462, 14.593], [10.049, 9.055, 13.675], [2.492, 4.576, 12.696], [7.136, 0.745, 15.431], [4.728, 9.233, 12.608], [2.16, 4.33, 10.773], [2.396, 9.949, 13.046], [0.242, 0.406, 18.899], [2.658, 5.779, 9.562], [4.554, 1.981, 15.882], [4.24, 7.754, 13.999], [6.173, 3.471, 14.224], [3.288, 8.306, 16.481]]}, "run_times": ["melt and quench of 2 cells with the learned potential PET-MAD, 64 runs (161 atoms): 2,740 to 5,607 s each on 4 vCPUs (AMD EPYC, Intel Xeon).", "r²SCAN relaxation, 128 runs (161 atoms): 110 to 922 s each on 16 vCPUs (AMD EPYC, Intel Xeon).", "HSE06 single point, 4 runs (161 atoms): 529 to 701 s each on 16 vCPUs (AMD EPYC, Intel Xeon)."]}